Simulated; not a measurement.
{"formula": "CaH4As2O8", "space_group": "P-1", "property": "surface energy and band edges", "of": {"face": "(0 1 0)", "termination": "half a plane of H, with H at 0.11 Å and O at 0.47 Å beneath it as cut"}, "method": {"name": "r²SCAN on a slab, with HSE06 for the band edges that are marked so", "program": "dft", "known_error": "In our tests on ten faces, ionisation energies were on average 0.4 eV off in HSE06 and 0.8 in r²SCAN, and up to 1.1 and 1.7 too low (MgO), and seven faces' affinities 0.3 and 0.4 eV off on average, and up to 0.9 and 1.2; the surface energy is untested."}, "notes": ["The band edges are the crystal's own, and leave out the face's states in the gap.", "The cut leaves half of one plane on each side, and a face that ends in a whole plane can have very different values.", "The cut breaks 6.5 H–O (1.00 to 1.20 Å) and 4.3 Ca–O (2.76 Å) bonds per nm², for the two new faces together.", "The slab is bare and stoichiometric. A learned potential (PET-OMat) chose its cut and starting positions, from which r²SCAN relaxed it, with its middle held. A reconstruction may have been missed.", "The remaining notes are on the crystal's structure and ground state.", "The gap in r²SCAN is typically 20 to 30% too narrow, by our tests."], "caution": "Some of these results are doubtful; see the notes after them.", "values": {"surface_energy_J_per_m2": 0.34, "ionisation_energy_eV": 8.02, "electron_affinity_eV": 3.18, "ionisation_energy_hse06_eV": 8.88, "electron_affinity_hse06_eV": 2.78, "gap_at_face_eV": 4.45, "filled_surface_states_above_valence_top_eV": 0.39, "tensile_surface_stress_averaged_over_directions_N_per_m": 0.6, "outer_atoms_move_out_from_slab_middle_A": {"H": -0.33}}, "structure": {"cell": {"a": 5.724, "b": 7.681, "c": 8.545, "alpha": 110.28, "beta": 109.77, "gamma": 92.68}, "sites": [["Ca", "2i", 0.1866, 0.8116, 0.4163], ["H", "1a", 0, 0, 0], ["H", "1h", 0.5, 0.5, 0.5], ["H", "2i", 0.1401, 0.6056, 0.7614], ["H", "2i", 0.2243, 0.4841, 0.0085], ["H", "2i", 0.4227, 0.1766, 0.0691], ["As", "2i", 0.1704, 0.2326, 0.3135], ["As", "2i", 0.4851, 0.239, 0.8427], ["O", "2i", 0.0251, 0.0924, 0.3759], ["O", "2i", 0.0327, 0.4331, 0.3284], ["O", "2i", 0.1607, 0.1361, 0.1012], ["O", "2i", 0.2201, 0.3248, 0.8131], ["O", "2i", 0.2616, 0.5987, 0.1206], ["O", "2i", 0.4237, 0.7908, 0.9539], ["O", "2i", 0.4714, 0.3325, 0.4564], ["O", "2i", 0.497, 0.9405, 0.3267]], "relaxed_in": "r²SCAN", "starting_structure": "a measured one from the Crystallography Open Database", "slab": {"atoms": 180, "thickness_A": 21.2, "surface_cell": {"a": 8.54, "b": 11.45, "gamma": 109.8}}}, "ground_state": {"method": "r²SCAN", "program": "dft", "energy_above_hull_meV_per_atom": 23, "magnetic_order": "none"}, "notes_on_the_results": {"notes": ["Relaxing forms new H–O bonds of 0.97 Å in place of severed ones.", "Another cut of this face, which the learned potential puts about as low or lower, wasn't calculated to the end or failed a check."]}, "run_times": {"this_property": ["The learned potential PET-OMat, first guess at the structure, which DFT may not use (30 atoms): 15 s on 4 vCPUs (AMD EPYC).", "The learned potential PET-OMat, screening and relaxations of candidate slabs, 5 runs: from 3.4 min (at most 128 atoms, 1 face) to 23 min (at most 128 atoms, 15 faces) on 16 vCPUs (Intel Xeon), summing to 50 min.", "r²SCAN single point, 21 runs: from 6 s (30 atoms, 48 k-points) to 8.4 min (90 atoms, 80 k-points, cell with vacuum) on 16 vCPUs, summing to 29 min.", "r²SCAN relaxation in a fixed cell, 6 runs (cell with vacuum): from 28 s (60 atoms, 6 k-points, 11 steps) to 63 s (180 atoms, 4 k-points, 8 steps) on 16 vCPUs, summing to 4.4 min.", "r²SCAN single point with band energies, 4 runs: from 8 s (30 atoms, 36 k-points, bands at 1 k-point) to 2.0 min (150 atoms, 9 k-points, bands at 17 k-points, cell with vacuum) on 16 vCPUs, summing to 5.5 min.", "r²SCAN single point with band energies (30 atoms, 24 k-points, bands at 1 k-point): 13 s on 4 vCPUs (Intel Xeon).", "HSE06 single point with band energies (30 atoms, 24 k-points, bands at 3 k-points): 61 s on 16 vCPUs (Intel Xeon).", "HSE06 single point, 3 runs (cell with vacuum): from 2.2 min (60 atoms, 6 k-points) to 5.7 min (120 atoms, 4 k-points) on 16 vCPUs (Intel Xeon), summing to 12 min.", "Together these used 27 vCPU-hours.", "These runs were for 5 cuts of its faces together."]}}